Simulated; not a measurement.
{"formula": "Ce6Ni6P17", "space_group": "I-43m", "property": "plasma frequency and Fermi velocity", "method": {"name": "r²SCAN", "program": "The DFT code and BoltzTraP2 26.3.1", "known_error": "In our tests on 28 metals, its plasma frequencies missed the measured ones by 13% in the median and were mostly too high, most of all in the magnets Fe and FeSn, at 1.7 and 2.6 times the measured."}, "notes": ["BoltzTraP2 interpolated the bands from 129 irreducible k-points. The sums over the Fermi surface are at 300 K, without spin–orbit coupling, averaged over magnetic domains. The plasma frequency is Drude's, unscreened. All electrons are taken to have one mean free path λ, which isn't calculated. Correlations that make electrons heavier are left out.", "These are the figures of the magnetic order that is given, and can change much with that order.", "Where Ce's 4f states lie at the Fermi level, their correlation can make the real velocity and plasma frequency far lower.", "The remaining notes are on the crystal's structure and ground state.", "r²SCAN leaves the 4f electron of trivalent Ce at the Fermi level, which can make an insulator a metal. A partly filled 4f shell has several states in r²SCAN, and a calculation can end in one that is up to 0.1 eV per atom above the lowest.", "r²SCAN can give a metal moments that are too large, or that the real one lacks, and can choose the wrong order."], "caution": "The crystal's structure or ground state is in some doubt; see the notes after the results.", "values": {"plasma_frequency_eV": 1.2, "rms_fermi_velocity_1e5_m_per_s": 1.55, "resistivity_times_mean_free_path_1e-16_ohm_m2": 64.9, "spin_polarisation_of_current_percent": -11}, "structure": {"cell": {"a": 10.101}, "sites": [["Ce", "12e", 0.2896, 0, 0], ["Ni", "12d", 0.25, 0.5, 0], ["P", "2a", 0, 0, 0], ["P", "8c", 0.213, 0.213, 0.213], ["P", "24g", 0.2001, 0.2001, 0.4323]], "relaxed_in": "r²SCAN", "starting_structure": "a calculated one from the Materials Project"}, "ground_state": {"method": "r²SCAN", "program": "dft", "energy_above_hull_meV_per_atom": 3, "magnetic_order": "ferrimagnetic", "kind_of_order_is_decided_in_this_method": false}, "notes_on_the_results": {"notes": ["The mean plasma frequency is 0.80 eV for the majority spin and 0.89 eV for the minority spin, which add in squares. In these sums the two spins have 0.25 and 0.16 states per eV and atom, with root-mean-square velocities of 1.33 and 1.84 × 10⁵ m/s. With one relaxation time, the current's spin polarisation is 11%, in favour of the minority spin.", "The remaining notes are on the crystal's structure and ground state.", "The magnetic order is undecided, since the lowest states are too close to rank with confidence."]}, "run_times": {"this_property": ["r²SCAN single point with band energies, with its SCF unconverged, 3 runs (29 atoms, 192 k-points, spin-polarised): from 20 min (bands at 129 k-points) to 23 min (bands at 55 k-points) on 16 vCPUs (AMD EPYC), summing to 63 min.", "r²SCAN single point with band energies, 3 runs (29 atoms, 192 k-points, spin-polarised): from 17 min (bands at 55 k-points) to 25 min (bands at 129 k-points) on 16 vCPUs (AMD EPYC), summing to 66 min.", "BoltzTraP2, band interpolation and Boltzmann transport, 2 runs (29 atoms): 3 s (18 bands, 129 irreducible k-points) and 5 s (17 bands, 55 irreducible k-points) on 4 vCPUs (Intel Xeon).", "Together these used 34 vCPU-hours."]}}